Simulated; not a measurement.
{"formula": "SrMnPtO6", "space_group": "P312", "property": "magnetic ordering temperature, exchange couplings and magnons", "method": {"name": "r²SCAN linear response, with a classical Monte Carlo", "program": "The DFT code and UppASD 6.0.2"}, "notes": ["The spins are turned slightly, with all the electrons free to relax, and the energy is mapped on E = −Σ J e·e over pairs of unit vectors, so a positive J favours parallel spins.", "The magnons are from linear spin-wave theory without anisotropy.", "The Curie–Weiss temperature is much rougher than an ordering temperature, and can have the wrong sign where couplings compete.", "A coupling's neighbours are the number of such pairs that an atom of its first site has, on average.", "The values leave out spin–orbit coupling.", "The remaining notes are on the crystal's structure and ground state.", "With spin–orbit coupling a gap in r²SCAN is usually too narrow, so it needn't be nearer the real one than the gap without.", "The magnetic orders were compared without spin–orbit coupling, which is strong on Pt, and can change which is lowest.", "r²SCAN can choose the wrong magnetic order, or give one to a crystal that really has none."], "caution": "Some of these results are doubtful; see the notes after them.", "values": {"neel_temperature_K": 239, "mean_field_temperature_K": 528, "curie_weiss_temperature_K": -502, "model_keeps_the_order": true, "magnon_bandwidth_meV": 190, "fastest_magnon_speed_km_per_s": 14, "slowest_magnon_speed_km_per_s": 2.8, "mean_spins_with_what_they_induce_μB": {"Mn": 2.38, "Pt": 1.36}, "chief_couplings": [{"pair": "Mn–Pt", "distance_Å": 2.94, "neighbours": 3, "spins": "opposed", "J_meV": -44.3}, {"pair": "Mn–Pt", "distance_Å": 5.87, "neighbours": 3, "spins": "opposed", "J_meV": -3.7}, {"pair": "Pt–Pt", "distance_Å": 5.09, "neighbours": 6, "spins": "parallel", "J_meV": -1.9}, {"pair": "Pt–Pt", "distance_Å": 7.38, "neighbours": 6, "spins": "opposed", "J_meV": -0.37}, {"pair": "Pt–Pt", "distance_Å": 7.38, "neighbours": 6, "spins": "opposed", "J_meV": -0.11}]}, "structure": {"cell": {"a": 5.086, "c": 5.348}, "sites": [["Sr", "1a", 0, 0, 0], ["Mn", "1d", "1/3", "2/3", 0.5], ["Pt", "1f", "2/3", "1/3", 0.5], ["O", "6l", 0.0113, 0.3863, 0.6979]], "relaxed_in": "r²SCAN", "starting_structure": "a calculated one from the Alexandria database"}, "ground_state": {"method": "r²SCAN", "program": "dft", "energy_above_hull_meV_per_atom": 74, "magnetic_order": "antiferromagnetic"}, "notes_on_the_results": {"notes": ["In this calculation it is an insulator, with a gap of 0.27 eV. That is judged on a k-mesh, between whose points so narrow a gap may close. The moment on O (0.14 μB) counts as induced, and not as a spin. Induced moments are by Hirshfeld's partitioning.", "All of one atom's couplings add up to: Mn +138, Pt +135 meV. In such a sum each counts as positive where it favours this order. The model fades them out between 7 and 14 Å, and each sum is of the faded ones, though the chief couplings are given whole. In the model, parallel spins lie 144 meV per spin above this order, with the structure held.", "In the model this order is stable against every small turn, so no spiral, canting or other order lies lower.", "In one direction its order has next to no stiffness, since its layers or chains are hardly coupled or since couplings cancel, and a lone layer or chain of such spins never quite orders. So the Monte Carlo's figure is only an estimate: the temperature at which the order spreads across the finite sample that was simulated, or across one of its layers. Whether and where the real crystal orders would depend on its anisotropy and on quantum fluctuations, which are left out.", "The response is on a k-mesh of 147 points, with a smearing of 0.05 eV.", "With the same couplings, quantum spins that all had one S would have mean-field and Curie–Weiss temperatures (S + 1)/S times as large as these classical ones. But the model's moments differ in size, and if the real spins do too, no such factor holds.", "For Cr, Mn, Fe and Ni, r²SCAN's couplings are usually too strong (judging by Alaei et al., arXiv:2504.15764). Classical spins order too low, which partly hides that in the temperature.", "The remaining notes are on the crystal's structure and ground state.", "Against the structure on which the magnetic orders were first compared, the lowest one's relaxation strains the crystal by up to 1.9% and shifts atoms by up to 0.08 Å.", "Without a U, the gap in r²SCAN of a compound with moments on an open d shell can be several times too narrow."]}, "run_times": {"this_property": ["r²SCAN single point (18 atoms, 75 k-points, spin-polarised, light settings): 19 s on 4 vCPUs (AMD EPYC).", "r²SCAN single point with exchange couplings (18 atoms, 147 k-points, spin-polarised): 2.3 min on 16 vCPUs (Intel Xeon).", "UppASD, classical Heisenberg Monte Carlo temperature scan with the model's ground state and spin waves (4 spins and 398 couplings per cell, supercells of some thousands of spins): 4.9 min on 2 vCPUs (AMD EPYC).", "Together these used 47 vCPU-minutes."]}}